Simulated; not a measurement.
{"formula": "SrRhIrGe2", "space_group": "P4/nmm", "property": "Bader charges", "method": {"name": "r²SCAN, with Bader's analysis of the density", "program": "our DFT code", "known_error": "In our tests on over 100 crystals, our DFT code's and VASP's mean charges of an element differed by 0.01 e in the median, and by about 0.3 e at most, in perchlorates, where our DFT code's match a calculation with all the electrons."}, "notes": ["Sites are numbered by element in the order of the structure's list, and are given only where an element's atoms differ by 0.05 e or more.", "A Bader charge is not an oxidation state: in a salt it's usually smaller, and in an alloy it also counts how the atoms share the space.", "Our own script averages the atoms' charges, and gives any maximum of the density on a bond between two like atoms of a non-metal or metalloid to those atoms.", "Electrons between the atoms, as in an electride, count as an atom's unless the density has a maximum there.", "The values leave out spin–orbit coupling."], "values": {"mean_charges_e": {"Sr": 1.41, "Rh": -0.61, "Ir": -1.23, "Ge": 0.22}, "charges_of_unlike_sites_e": {"Ge1": 0.34, "Ge2": 0.09}, "mean_basin_volumes_Å3": {"Sr": 17.0, "Rh": 20.1, "Ir": 24.4, "Ge": 16.2}}, "structure": {"origin_choice": 2, "cell": {"a": 4.319, "c": 10.069}, "sites": [["Sr", "2c", 0.25, 0.25, 0.2506], ["Rh", "2a", 0.75, 0.25, 0], ["Ir", "2c", 0.25, 0.25, 0.6263], ["Ge", "2b", 0.75, 0.25, 0.5], ["Ge", "2c", 0.25, 0.25, 0.8759]], "relaxed_in": "r²SCAN", "starting_structure": "a calculated one from the Open Quantum Materials Database"}, "ground_state": {"method": "r²SCAN", "program": "our DFT code", "energy_above_hull_meV_per_atom": 68, "magnetic_order": "none"}, "notes_on_the_results": {"notes": ["The remaining notes are on the crystal's structure and ground state.", "The crystal lies 68 meV per atom above another structure of this formula, one from OQMD in space group I-4m2."]}, "run_times": {"this_property": ["Our DFT code, r²SCAN single point with Bader charges (10 atoms, 486 k-points): 37 s on 4 vCPUs (Intel Xeon)."]}}